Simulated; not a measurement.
{"formula": "YbPd2Si", "space_group": "Pnma", "property": "plasma frequency and Fermi velocity", "method": {"name": "r²SCAN", "program": "The DFT code and BoltzTraP2 26.3.1", "known_error": "In our tests on 28 metals, its plasma frequencies missed the measured ones by 13% in the median and were mostly too high, most of all in the magnets Fe and FeSn, at 1.7 and 2.6 times the measured."}, "notes": ["BoltzTraP2 interpolated the bands from 882 irreducible k-points. The sums over the Fermi surface are at 300 K, without spin–orbit coupling. The plasma frequency is Drude's, unscreened. All electrons are taken to have one mean free path λ, which isn't calculated. Correlations that make electrons heavier are left out.", "These are the figures of the magnetic order that is given, and can change much with that order.", "The remaining notes are on the crystal's structure and ground state.", "r²SCAN binds trivalent Yb too weakly, by about 0.6 eV for each Yb atom beyond its usual error, and divalent YbCl₂ by 0.4, in our tests against measurement. It also puts Yb's filled 4f levels too high, which narrows the gap of a compound of divalent Yb or closes it."], "caution": "The crystal's structure or ground state is in some doubt; see the notes after the results.", "values": {"plasma_frequency_eV": 2.38, "rms_fermi_velocity_1e5_m_per_s": 1.47, "resistivity_times_mean_free_path_1e-16_ohm_m2": 22.9, "lowest_plasma_frequency_eV": 1.85, "highest_plasma_frequency_eV": 2.93, "resistivity_times_mean_free_path_along_best_axis_1e-16_ohm_m2": 17.4, "resistivity_times_mean_free_path_along_worst_axis_1e-16_ohm_m2": 30.8, "spin_polarisation_of_current_percent": 53}, "structure": {"cell": {"a": 7.347, "b": 6.922, "c": 5.464}, "sites": [["Yb", "4c", 0.0255, 0.25, 0.1334], ["Pd", "8d", 0.1728, 0.0529, 0.5996], ["Si", "4c", 0.3758, 0.25, 0.8655]], "relaxed_in": "r²SCAN", "starting_structure": "a measured one from the Crystallography Open Database"}, "ground_state": {"method": "r²SCAN", "program": "dft", "energy_above_hull_meV_per_atom": 0, "magnetic_order": "ferromagnetic", "kind_of_order_is_decided_in_this_method": false}, "notes_on_the_results": {"notes": ["The plasma frequency is 2.93 eV along b, 2.23 along c and 1.85 along a, with a root mean square of 2.38.", "The resistivity times λ is 17.4 × 10⁻¹⁶ Ω m² along b, 24.2 along c and 30.8 along a, with a harmonic mean of 22.9.", "The mean plasma frequency is 2.08 eV for the majority spin and 1.15 eV for the minority spin, which add in squares. In these sums the two spins have 0.19 and 1.56 states per eV and atom, with root-mean-square velocities of 3.88 and 0.75 × 10⁵ m/s. With one relaxation time, the current's spin polarisation is 53%, in favour of the majority spin.", "The remaining notes are on the crystal's structure and ground state.", "The magnetic order is undecided, since the lowest states are too close to rank with confidence. DFT often gives a metal weak moments that the real one lacks, so this one's may not be real.", "Spin–orbit coupling takes the ground state's density of states at the Fermi level from 1.39 to 1.71 per eV per atom. So large a change may come from a sharp peak, and is then unreliable.", "Spin–orbit coupling takes the ground state's largest spin moment from 0.37 to 0.24 μB."]}, "run_times": {"this_property": ["r²SCAN single point with band energies, 14 runs (16 atoms, 336 k-points, spin-polarised): from 42 s (bands at 60 k-points) to 86 s (bands at 221 k-points) on 16 vCPUs (AMD EPYC), summing to 15 min.", "BoltzTraP2, band interpolation and Boltzmann transport, 4 runs (16 atoms): from 5 s (31 bands, 60 irreducible k-points) to 13 s (32 bands, 882 irreducible k-points) on 4 vCPUs (AMD EPYC), summing to 32 s.", "Together these used 4.1 vCPU-hours."]}}